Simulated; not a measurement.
{"formula": "Ca2IrO4", "space_group": "Pbca", "property": "infrared spectrum", "method": {"name": "PBEsol+U (U = 2.5 eV on Ir), from the harmonic vibrations at Γ and the Born charges", "program": "dft", "known_error": "In our tests of r²SCAN on 200 measured infrared and Raman lines of 41 crystals, half of the frequencies were within 1.6% and nine in ten within 7%, soft ones worst, but no intensity was compared with a measurement; none of those tests was on a magnet or was in PBEsol+U."}, "notes": ["By symmetry, the optical modes are 9Ag + 9B1g + 9B2g + 9B3g, seen in Raman spectra alone; 11B1u + 11B2u + 11B3u, seen in infrared spectra alone; and 12Au, seen in neither.", "Only a few kinds of bond are examined in naming a mode's motion, so it may also stretch others.", "The magnetic order has less symmetry than the atoms, and the modes are averaged over its domains, so any splitting that it causes is left out.", "The lines are at their harmonic, transverse frequencies. Stability away from Γ wasn't calculated. Intensities are areas, averaged over directions and for a mole of the formula as it's written. A relative one has the largest as 100, and is null where symmetry forbids the line. Brackets give the direction of the field that is absorbed. Only the main shares of the kinetic energy are given.", "The remaining notes are on the crystal's structure and ground state.", "With spin–orbit coupling a gap in r²SCAN is usually too narrow, so it needn't be nearer the real one than the gap without.", "r²SCAN can choose the wrong magnetic order, or give one to a crystal that really has none."], "caution": "Some of these results are doubtful; see the notes after them.", "values": {"infrared_active_lines": 33, "strongest_line_cm-1": 505, "its_intensity_km_per_mol": 1199, "total_intensity_km_per_mol": 6079, "highest_polar_longitudinal_frequency_cm-1": 666, "lines": [{"frequency_cm-1": 65, "symmetry": "B1u (∥ c)", "relative_intensity": 0, "raman_active": false, "kinetic_energy": "Ir 70%, O 18%"}, {"frequency_cm-1": 72, "symmetry": "Au", "relative_intensity": null, "raman_active": false, "kinetic_energy": "Ir 75%, O 17%"}, {"frequency_cm-1": 113, "symmetry": "B1g", "relative_intensity": null, "raman_active": true, "kinetic_energy": "Ca 83%, O 17%"}, {"frequency_cm-1": 119, "symmetry": "Ag", "relative_intensity": null, "raman_active": true, "kinetic_energy": "Ca 72%, O 28%"}, {"frequency_cm-1": 125, "symmetry": "B2u (∥ b)", "relative_intensity": 0, "raman_active": false, "kinetic_energy": "Ir 77%, O 16%"}, {"frequency_cm-1": 131, "symmetry": "B2u (∥ b)", "relative_intensity": 0, "raman_active": false, "kinetic_energy": "Ca 59%, Ir 33%"}, {"frequency_cm-1": 141, "symmetry": "B3u (∥ a)", "relative_intensity": 9, "raman_active": false, "kinetic_energy": "Ir 51%, Ca 41%"}, {"frequency_cm-1": 147, "symmetry": "Au", "relative_intensity": null, "raman_active": false, "kinetic_energy": "Ir 55%, Ca 36%"}, {"frequency_cm-1": 151, "symmetry": "Au", "relative_intensity": null, "raman_active": false, "kinetic_energy": "Ir 59%, Ca 29%"}, {"frequency_cm-1": 166, "symmetry": "B3g", "relative_intensity": null, "raman_active": true, "kinetic_energy": "O 57%, Ca 43%"}, {"frequency_cm-1": 168, "symmetry": "B3u (∥ a)", "relative_intensity": 14, "raman_active": false, "kinetic_energy": "Ir 50%, Ca 46%"}, {"frequency_cm-1": 170, "symmetry": "B2g", "relative_intensity": null, "raman_active": true, "kinetic_energy": "Ca 86%"}, {"frequency_cm-1": 171, "symmetry": "Ag", "relative_intensity": null, "raman_active": true, "kinetic_energy": "O 82%, Ca 18%"}, {"frequency_cm-1": 178, "symmetry": "B1u (∥ c)", "relative_intensity": 0, "raman_active": false, "kinetic_energy": "Ir 53%, Ca 42%"}, {"frequency_cm-1": 184, "symmetry": "B3u (∥ a)", "relative_intensity": 1, "raman_active": false, "kinetic_energy": "Ir 72%, Ca 19%"}, {"frequency_cm-1": 186, "symmetry": "Ag", "relative_intensity": null, "raman_active": true, "kinetic_energy": "Ca 91%"}, {"frequency_cm-1": 187, "symmetry": "B3g", "relative_intensity": null, "raman_active": true, "kinetic_energy": "Ca 52%, O 48%"}, {"frequency_cm-1": 189, "symmetry": "Au", "relative_intensity": null, "raman_active": false, "kinetic_energy": "Ca 83%"}, {"frequency_cm-1": 189, "symmetry": "B2u (∥ b)", "relative_intensity": 7, "raman_active": false, "kinetic_energy": "Ir 46%, Ca 46%"}, {"frequency_cm-1": 205, "symmetry": "B1u (∥ c)", "relative_intensity": 0, "raman_active": false, "kinetic_energy": "Ca 60%, Ir 36%"}, {"frequency_cm-1": 208, "symmetry": "B2g", "relative_intensity": null, "raman_active": true, "kinetic_energy": "Ca 80%, O 20%"}, {"frequency_cm-1": 211, "symmetry": "B2g", "relative_intensity": null, "raman_active": true, "kinetic_energy": "O 54%, Ca 46%"}, {"frequency_cm-1": 213, "symmetry": "B1g", "relative_intensity": null, "raman_active": true, "kinetic_energy": "O 78%, Ca 22%"}, {"frequency_cm-1": 226, "symmetry": "B3g", "relative_intensity": null, "raman_active": true, "kinetic_energy": "Ca 83%, O 17%"}, {"frequency_cm-1": 232, "symmetry": "Au", "relative_intensity": null, "raman_active": false, "kinetic_energy": "Ca 74%, Ir 21%"}, {"frequency_cm-1": 233, "symmetry": "B1u (∥ c)", "relative_intensity": 15, "raman_active": false, "kinetic_energy": "Ca 75%, Ir 18%"}, {"frequency_cm-1": 235, "symmetry": "B2u (∥ b)", "relative_intensity": 2, "raman_active": false, "kinetic_energy": "Ca 59%, Ir 36%"}, {"frequency_cm-1": 235, "symmetry": "B3u (∥ a)", "relative_intensity": 4, "raman_active": false, "kinetic_energy": "Ca 79%"}, {"frequency_cm-1": 236, "symmetry": "B3g", "relative_intensity": null, "raman_active": true, "kinetic_energy": "Ca 88%"}, {"frequency_cm-1": 247, "symmetry": "B2g", "relative_intensity": null, "raman_active": true, "kinetic_energy": "Ca 69%, O 31%"}, {"frequency_cm-1": 251, "symmetry": "B1g", "relative_intensity": null, "raman_active": true, "kinetic_energy": "Ca 97%"}, {"frequency_cm-1": 259, "symmetry": "B1u (∥ c)", "relative_intensity": 2, "raman_active": false, "kinetic_energy": "Ca 69%, Ir 24%"}, {"frequency_cm-1": 261, "symmetry": "B1g", "relative_intensity": null, "raman_active": true, "kinetic_energy": "Ca 65%, O 35%"}, {"frequency_cm-1": 264, "symmetry": "B2u (∥ b)", "relative_intensity": 0, "raman_active": false, "kinetic_energy": "Ca 82%"}, {"frequency_cm-1": 265, "symmetry": "Au", "relative_intensity": null, "raman_active": false, "kinetic_energy": "Ca 53%, Ir 45%"}, {"frequency_cm-1": 267, "symmetry": "Ag", "relative_intensity": null, "raman_active": true, "kinetic_energy": "O 87%"}, {"frequency_cm-1": 276, "symmetry": "B1g", "relative_intensity": null, "raman_active": true, "kinetic_energy": "O 75%, Ca 25%"}, {"frequency_cm-1": 277, "symmetry": "Ag", "relative_intensity": null, "raman_active": true, "kinetic_energy": "Ca 81%, O 19%"}, {"frequency_cm-1": 277, "symmetry": "B3u (∥ a)", "relative_intensity": 1, "raman_active": false, "kinetic_energy": "O 40%, Ca 35%, Ir 25%"}, {"frequency_cm-1": 284, "symmetry": "Au", "relative_intensity": null, "raman_active": false, "kinetic_energy": "O 90%"}, {"frequency_cm-1": 285, "symmetry": "B3u (∥ a)", "relative_intensity": 0, "raman_active": false, "kinetic_energy": "O 59%, Ca 37%"}, {"frequency_cm-1": 299, "symmetry": "B2g", "relative_intensity": null, "raman_active": true, "kinetic_energy": "O 93%"}, {"frequency_cm-1": 300, "symmetry": "B3g", "relative_intensity": null, "raman_active": true, "kinetic_energy": "O 91%"}, {"frequency_cm-1": 301, "symmetry": "B2u (∥ b)", "relative_intensity": 35, "raman_active": false, "kinetic_energy": "O 86%"}, {"frequency_cm-1": 318, "symmetry": "B3u (∥ a)", "relative_intensity": 42, "raman_active": false, "kinetic_energy": "O 82%"}, {"frequency_cm-1": 319, "symmetry": "B1u (∥ c)", "relative_intensity": 7, "raman_active": false, "kinetic_energy": "O 88%"}, {"frequency_cm-1": 319, "symmetry": "Ag", "relative_intensity": null, "raman_active": true, "kinetic_energy": "O 87%"}, {"frequency_cm-1": 326, "symmetry": "Au", "relative_intensity": null, "raman_active": false, "kinetic_energy": "O 92%"}, {"frequency_cm-1": 336, "symmetry": "B2u (∥ b)", "relative_intensity": 0, "raman_active": false, "kinetic_energy": "O 85%"}, {"frequency_cm-1": 341, "symmetry": "B3g", "relative_intensity": null, "raman_active": true, "kinetic_energy": "O 92%"}, {"frequency_cm-1": 344, "symmetry": "B1u (∥ c)", "relative_intensity": 0, "raman_active": false, "kinetic_energy": "O 85%"}, {"frequency_cm-1": 355, "symmetry": "B2g", "relative_intensity": null, "raman_active": true, "kinetic_energy": "O 94%"}, {"frequency_cm-1": 375, "symmetry": "B2u (∥ b)", "relative_intensity": 10, "raman_active": false, "kinetic_energy": "O 88%"}, {"frequency_cm-1": 377, "symmetry": "Au", "relative_intensity": null, "raman_active": false, "kinetic_energy": "O 93%"}, {"frequency_cm-1": 379, "symmetry": "B1g", "relative_intensity": null, "raman_active": true, "kinetic_energy": "O 98%"}, {"frequency_cm-1": 383, "symmetry": "B1u (∥ c)", "relative_intensity": 9, "raman_active": false, "kinetic_energy": "O 90%"}, {"frequency_cm-1": 395, "symmetry": "B3u (∥ a)", "relative_intensity": 0, "raman_active": false, "kinetic_energy": "O 92%"}, {"frequency_cm-1": 416, "symmetry": "Ag", "relative_intensity": null, "raman_active": true, "kinetic_energy": "O 89%"}, {"frequency_cm-1": 417, "symmetry": "B3g", "relative_intensity": null, "raman_active": true, "kinetic_energy": "O 93%"}, {"frequency_cm-1": 472, "symmetry": "B2g", "relative_intensity": null, "raman_active": true, "kinetic_energy": "O 96%"}, {"frequency_cm-1": 474, "symmetry": "B1g", "relative_intensity": null, "raman_active": true, "kinetic_energy": "O 96%"}, {"frequency_cm-1": 505, "symmetry": "B1u (∥ c)", "relative_intensity": 100, "raman_active": false, "kinetic_energy": "O 94%", "motion": "stretches Ir–O"}, {"frequency_cm-1": 507, "symmetry": "B3u (∥ a)", "relative_intensity": 0, "raman_active": false, "kinetic_energy": "O 89%"}, {"frequency_cm-1": 511, "symmetry": "B2g", "relative_intensity": null, "raman_active": true, "kinetic_energy": "O 99%", "motion": "stretches Ir–O"}, {"frequency_cm-1": 512, "symmetry": "Au", "relative_intensity": null, "raman_active": false, "kinetic_energy": "O 91%", "motion": "stretches Ir–O"}, {"frequency_cm-1": 517, "symmetry": "Au", "relative_intensity": null, "raman_active": false, "kinetic_energy": "O 91%"}, {"frequency_cm-1": 520, "symmetry": "B2u (∥ b)", "relative_intensity": 19, "raman_active": false, "kinetic_energy": "O 95%"}, {"frequency_cm-1": 528, "symmetry": "B1g", "relative_intensity": null, "raman_active": true, "kinetic_energy": "O 99%", "motion": "stretches Ir–O"}, {"frequency_cm-1": 534, "symmetry": "B1u (∥ c)", "relative_intensity": 31, "raman_active": false, "kinetic_energy": "O 90%"}, {"frequency_cm-1": 539, "symmetry": "B3u (∥ a)", "relative_intensity": 0, "raman_active": false, "kinetic_energy": "O 94%", "motion": "stretches Ir–O"}, {"frequency_cm-1": 590, "symmetry": "Ag", "relative_intensity": null, "raman_active": true, "kinetic_energy": "O 99%", "motion": "stretches Ir–O"}, {"frequency_cm-1": 612, "symmetry": "B2u (∥ b)", "relative_intensity": 21, "raman_active": false, "kinetic_energy": "O 91%", "motion": "stretches Ir–O"}, {"frequency_cm-1": 623, "symmetry": "B3g", "relative_intensity": null, "raman_active": true, "kinetic_energy": "O 90%", "motion": "stretches Ir–O"}, {"frequency_cm-1": 627, "symmetry": "Au", "relative_intensity": null, "raman_active": false, "kinetic_energy": "O 93%", "motion": "stretches Ir–O"}, {"frequency_cm-1": 628, "symmetry": "B3u (∥ a)", "relative_intensity": 82, "raman_active": false, "kinetic_energy": "O 93%", "motion": "stretches Ir–O"}, {"frequency_cm-1": 631, "symmetry": "B1u (∥ c)", "relative_intensity": 0, "raman_active": false, "kinetic_energy": "O 92%", "motion": "stretches Ir–O"}, {"frequency_cm-1": 639, "symmetry": "B2u (∥ b)", "relative_intensity": 90, "raman_active": false, "kinetic_energy": "O 90%", "motion": "stretches Ir–O"}, {"frequency_cm-1": 675, "symmetry": "Ag", "relative_intensity": null, "raman_active": true, "kinetic_energy": "O 100%", "motion": "stretches Ir–O"}, {"frequency_cm-1": 675, "symmetry": "B1g", "relative_intensity": null, "raman_active": true, "kinetic_energy": "O 100%", "motion": "stretches Ir–O"}, {"frequency_cm-1": 675, "symmetry": "B2g", "relative_intensity": null, "raman_active": true, "kinetic_energy": "O 100%", "motion": "stretches Ir–O"}, {"frequency_cm-1": 676, "symmetry": "B3g", "relative_intensity": null, "raman_active": true, "kinetic_energy": "O 100%", "motion": "stretches Ir–O"}]}, "structure": {"cell": {"a": 5.211, "b": 5.573, "c": 12.148}, "sites": [["Ca", "8c", 0.0046, 0.0602, 0.3475], ["Ir", "4a", 0, 0, 0], ["O", "8c", 0.0561, 0.0211, 0.8338], ["O", "8c", 0.1811, 0.1923, 0.5272]], "relaxed_in": "r²SCAN", "starting_structure": "a calculated one from the Alexandria database"}, "ground_state": {"method": "r²SCAN", "program": "dft", "energy_above_hull_meV_per_atom": 51, "magnetic_order": "antiferromagnetic"}, "notes_on_the_results": {"notes": ["In r²SCAN the gap is under 0.3 eV, so the crystal was relaxed again in PBEsol+U, with a U of 2.5 eV on Ir. These results are for that crystal, and the structure that is given is the one from which it began. The new cell is 1.1% smaller, and its gap on the k-mesh is 0.53 eV.", "The second strongest line, at 639 cm⁻¹, is 90% as strong as the strongest, so a small error could make them change places.", "The Born charges, as means over directions and each element's atoms, are 2.58 for Ca, 3.48 for Ir and −2.16 for O. A line's dipole needn't follow from the mean Born charges, since their principal values run from 0.04 to 7.15 for Ir and from −4.32 to −0.86 for O.", "Spin–orbit coupling closes the gap in r²SCAN, so these values, which leave it out, may be far off.", "The remaining notes are on the crystal's structure and ground state.", "Another structure of this formula, one from OQMD in space group Cmmm, lies 14 meV per atom below the crystal.", "Another structure of this formula, one from the Materials Project in space group P-62m, lies 7 meV per atom below the crystal.", "Without a U, the gap in r²SCAN of a compound with moments on an open d shell can be several times too narrow.", "The moments vanish in a run with spin–orbit coupling, so the magnetic order that is given may exist only without it."]}, "run_times": {"this_property": ["PBEsol+U single point, 8 runs (56 atoms, spin-polarised): from 16 s (16 k-points) to 1.9 min (60 k-points) on 16 vCPUs (Intel Xeon), summing to 7.3 min.", "PBEsol+U search for the lowest filling of the orbitals (56 atoms, 4 k-points, spin-polarised, light settings): 2.2 min on 4 vCPUs (Intel Xeon).", "PBEsol+U relaxation (56 atoms, 36 k-points, spin-polarised, 7 steps): 1.9 min on 16 vCPUs (Intel Xeon).", "PBEsol+U single point with band energies, 3 runs (56 atoms, 60 k-points, spin-polarised): from 77 s (bands at 10 k-points) to 3.1 min (bands at 52 k-points) on 16 vCPUs (Intel Xeon), summing to 7.4 min.", "PBEsol+U DFPT Γ-point phonons, permittivity and Born charges with their ground state (56 atoms, 60 k-points, further k-points of its own for the field's response, spin-polarised): 44 min on 16 vCPUs (Intel Xeon).", "Together these used 16 vCPU-hours."]}}